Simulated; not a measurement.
{"material": "amorphous Y₀.₆Al₀.₄O₀.₉₁N₀.₃₉ on Si", "family": "amorphous insulators on silicon, germanium and other cubic channels", "design": {"channel": "Si", "host": "Y", "guest": "Al", "share": 0.4, "nitrogen": 0.3}, "what": "one periodic stack of amorphous Y₀.₆Al₀.₄O₀.₉₁N₀.₃₉ and Si(001), with two interfaces", "formula": "Al21Y32N25O58Si88", "method": "A stack is periodic, with two abrupt interfaces on Si(001), and has no native oxide, interlayer, hydrogen or fixed charge. The insulator has just enough extra anions to take the electrons of the faces' cut bonds. The insulator was melted and quenched between the faces by the learned potential PET-MAD, with every mass set to 25 u, under restraints that keep the channel whole, its back bonds free of anions, the anions apart and the film unpolarised. Then r²SCAN relaxed it for up to about eight steps at one k-point, with the channel's inner planes held, and lined up the two sides by the potentials at their atoms. The insulator's edges are medians over 6 cells of the glass alone, which PET-MAD quenched and r²SCAN relaxed. They are from PBE0 with 1/ε∞ of exact exchange, in one snapshot of PET-MAD's zero-point and 300 K vibrations. The channel's edges are HSE06's at r²SCAN's lattice, with the valence edge raised as spin–orbit coupling raises r²SCAN's. The code is our DFT code, but for the channel's lattice and spin–orbit shift and the glass's ε∞, which are VASP's.", "check_against_measurements": {"summary": "This method failed its check, against internal photoemission from one group on 12 channels and photoemission from seven groups on silicon. Between channels, a change in the insulator's conduction edge over the channel's valence edge was 0.68 eV off (root mean square), where 0.5 was allowed and predicting no change gives 0.70. A change of insulator was 0.69 eV off for electrons, against 0.64, and 0.87 for holes, against 0.92. Without silica, both were about twice as far off as predicting no change. Against internal photoemission, the conduction edges of insulators other than silica lay 0.5 eV too low on silicon, on average, and 0.5 eV too high on germanium. Barriers for holes were 0.7 eV too high on average, and Al₂O₃'s and HfO₂'s on silicon 0.9 to 2.3 eV too high. Nine of the alloy channels weren't compared, SiGe among them. The channel's gap, which the barrier for electrons subtracts, is unchecked, as are the density, the permittivity and the bonds.", "properties": {}}, "caveats": ["The potential feels no long-range field, and it sets where the ions near the interface end up, and so the interface's dipole. Melting eight pairs again in r²SCAN moved their mean barriers by up to 0.7 eV, and the standard errors leave that out.", "A stack has a gap if r²SCAN gives it over 0.3 eV at its one k-point. The others are averaged in, and the mean is unsound if they are the majority.", "By our own rule, a cell is partly crystallised if its cations' strongest Bragg peak is over half a perfect crystal's. Glassy ones have 0.15 to 0.4 of it, and some lie between.", "The hybrid's gaps of these glasses can miss those of real films by about 2 eV either way. Silica's is 9.9 eV against a measured 8.9 (Afanas'ev and Stesmans, 2000)."], "against_photoemission": "This very pair wasn't compared. In the check's Y₂O₃ on Si, the insulator's conduction edge over the channel's valence edge is 0.13 eV below the median of 2 series of measurements (whose values span 0.4 eV), and the barrier for holes is 0.14 eV below the median of 2 series of measurements (whose values span 0.8 eV). Nitrogen moves the valence edge, and this design may miss by another amount.", "this_stack": {"electron_barrier_ev": 1.298, "hole_barrier_ev": 1.872, "r2scan_gap_at_one_k_point_ev": 0.239}, "mean_of_all_stacks": {"electron_barrier_ev": 1.433, "hole_barrier_ev": 1.738, "percent_with_a_gap": 60.0}, "partly_crystallised": false, "strongest_bragg_peak_of_the_cations": 0.197, "mean_atom_of_the_channel_faces": {"bonds_to_insulator_anions": 1.875, "bonds_to_insulator_cations": 0.188, "bonds_along_the_face": 0.0, "share_with_under_four_bonds": 0.125}, "largest_force_left_ev_angstrom": 0.147, "quench_ps": 13.8, "structure_from_learned_potential": {"lattice_angstrom": [[10.88, 0.0, 0.0], [0.0, 10.88, 0.0], [0.0, 0.0, 31.437]], "sites_fractional": [["Si", 0.0222, 0.0091, 0.4373], ["Si", 0.2344, 0.2209, 0.4354], ["Si", 0.0265, 0.5268, 0.4418], ["Si", 0.2347, 0.7417, 0.4362], ["Si", 0.5477, 0.0273, 0.4325], ["Si", 0.7432, 0.2402, 0.4304], ["Si", 0.5224, 0.5227, 0.4313], ["Si", 0.7294, 0.7324, 0.4328], ["Si", 0.1286, 0.379, 0.3953], ["Si", 0.3761, 0.115, 0.3902], ["Si", 0.1251, 0.8733, 0.3896], ["Si", 0.3738, 0.6291, 0.3907], ["Si", 0.6288, 0.3769, 0.3879], ["Si", 0.8828, 0.1214, 0.3912], ["Si", 0.6357, 0.8788, 0.3877], ["Si", 0.879, 0.6195, 0.3934], ["Si", 0.0042, 0.2542, 0.3487], ["Si", 0.2497, 0.9966, 0.346], ["Si", 0.9966, 0.7493, 0.3477], ["Si", 0.2513, 0.4987, 0.3481], ["Si", 0.497, 0.2496, 0.3472], ["Si", 0.7582, 0.0034, 0.3454], ["Si", 0.5, 0.7542, 0.347], ["Si", 0.7541, 0.5031, 0.3463], ["Si", 0.125, 0.125, 0.3028], ["Si", 0.375, 0.375, 0.3028], ["Si", 0.125, 0.625, 0.3028], ["Si", 0.375, 0.875, 0.3028], ["Si", 0.625, 0.125, 0.3028], ["Si", 0.875, 0.375, 0.3028], ["Si", 0.625, 0.625, 0.3028], ["Si", 0.875, 0.875, 0.3028], ["Si", 0.0, 0.0, 0.2596], ["Si", 0.25, 0.25, 0.2596], ["Si", 0.0, 0.5, 0.2596], ["Si", 0.25, 0.75, 0.2596], ["Si", 0.5, 0.0, 0.2596], ["Si", 0.75, 0.25, 0.2596], ["Si", 0.5, 0.5, 0.2596], ["Si", 0.75, 0.75, 0.2596], ["Si", 0.125, 0.375, 0.2163], ["Si", 0.375, 0.125, 0.2163], ["Si", 0.125, 0.875, 0.2163], ["Si", 0.375, 0.625, 0.2163], ["Si", 0.625, 0.375, 0.2163], ["Si", 0.875, 0.125, 0.2163], ["Si", 0.625, 0.875, 0.2163], ["Si", 0.875, 0.625, 0.2163], ["Si", 0.0, 0.25, 0.173], ["Si", 0.25, 0.0, 0.173], ["Si", 0.0, 0.75, 0.173], ["Si", 0.25, 0.5, 0.173], ["Si", 0.5, 0.25, 0.173], ["Si", 0.75, 0.0, 0.173], ["Si", 0.5, 0.75, 0.173], ["Si", 0.75, 0.5, 0.173], ["Si", 0.125, 0.125, 0.1298], ["Si", 0.375, 0.375, 0.1298], ["Si", 0.125, 0.625, 0.1298], ["Si", 0.375, 0.875, 0.1298], ["Si", 0.625, 0.125, 0.1298], ["Si", 0.875, 0.375, 0.1298], ["Si", 0.625, 0.625, 0.1298], ["Si", 0.875, 0.875, 0.1298], ["Si", 0.0003, 0.9969, 0.0882], ["Si", 0.2528, 0.2465, 0.086], ["Si", 0.0006, 0.5011, 0.0845], ["Si", 0.2526, 0.7478, 0.0856], ["Si", 0.4988, 0.0013, 0.084], ["Si", 0.7487, 0.2516, 0.0854], ["Si", 0.509, 0.4943, 0.0858], ["Si", 0.7519, 0.7481, 0.0857], ["Si", 0.1345, 0.3775, 0.0429], ["Si", 0.3694, 0.1212, 0.0396], ["Si", 0.1201, 0.8725, 0.0447], ["Si", 0.387, 0.6235, 0.0447], ["Si", 0.6286, 0.3696, 0.038], ["Si", 0.8812, 0.1275, 0.0452], ["Si", 0.6304, 0.8759, 0.0412], ["Si", 0.874, 0.6258, 0.0399], ["Si", 0.0275, 0.2294, 0.0026], ["Si", 0.2144, 0.0071, 0.997], ["Si", 0.9817, 0.7729, 0.9967], ["Si", 0.2849, 0.4832, 0.9998], ["Si", 0.4805, 0.2603, 0.9941], ["Si", 0.7834, 0.9813, 0.0026], ["Si", 0.5277, 0.7271, 0.9984], ["Si", 0.7378, 0.5186, 0.9929], ["N", 0.4302, 0.4135, 0.8698], ["Al", 0.7843, 0.9559, 0.7499], ["N", 0.6253, 0.153, 0.4509], ["Al", 0.9119, 0.8233, 0.9215], ["O", 0.541, 0.9319, 0.8666], ["O", 0.6865, 0.3091, 0.5429], ["N", 0.8886, 0.803, 0.5646], ["Al", 0.5951, 0.3931, 0.744], ["Y", 0.9159, 0.6739, 0.7515], ["Al", 0.322, 0.3054, 0.7551], ["O", 0.2339, 0.313, 0.7045], ["Y", 0.7369, 0.2654, 0.9372], ["O", 0.7181, 0.27, 0.7405], ["Y", 0.1336, 0.181, 0.5998], ["O", 0.641, 0.709, 0.637], ["Y", 0.7882, 0.492, 0.8424], ["Al", 0.2416, 0.6711, 0.6868], ["Y", 0.4143, 0.5803, 0.9199], ["Y", 0.4145, 0.8755, 0.7521], ["N", 0.4725, 0.1142, 0.5409], ["O", 0.0999, 0.0416, 0.6507], ["Y", 0.1073, 0.383, 0.8286], ["N", 0.8219, 0.9627, 0.8075], ["O", 0.3445, 0.5742, 0.6535], ["Al", 0.5809, 0.1643, 0.7605], ["Al", 0.113, 0.4169, 0.7151], ["Y", 0.1601, 0.5641, 0.6078], ["O", 0.7263, 0.9837, 0.5368], ["Y", 0.4103, 0.3854, 0.6727], ["O", 0.2302, 0.5683, 0.8259], ["Y", 0.6861, 0.8055, 0.8369], ["N", 0.4751, 0.2674, 0.7332], ["O", 0.993, 0.5234, 0.8696], ["N", 0.7801, 0.2881, 0.6334], ["Al", 0.5644, 0.9779, 0.5285], ["O", 0.134, 0.3129, 0.8963], ["Y", 0.4478, 0.9718, 0.9305], ["O", 0.4499, 0.8198, 0.6836], ["O", 0.0803, 0.0703, 0.8469], ["O", 0.8122, 0.6616, 0.8099], ["O", 0.3289, 0.2393, 0.4759], ["Y", 0.4419, 0.6756, 0.5127], ["Y", 0.6141, 0.6926, 0.7045], ["Al", 0.2246, 0.5814, 0.7708], ["Y", 0.1221, 0.7486, 0.5188], ["O", 0.0553, 0.7858, 0.798], ["Y", 0.643, 0.4321, 0.5938], ["Al", 0.912, 0.6429, 0.5769], ["N", 0.1244, 0.643, 0.4559], ["Y", 0.9052, 0.3936, 0.5204], ["N", 0.2561, 0.7252, 0.7429], ["O", 0.5994, 0.0621, 0.6204], ["O", 0.6985, 0.3226, 0.8722], ["O", 0.4702, 0.7753, 0.9532], ["O", 0.3273, 0.1238, 0.6214], ["Al", 0.6972, 0.6319, 0.9226], ["N", 0.1236, 0.1257, 0.9795], ["O", 0.525, 0.8389, 0.5577], ["N", 0.6217, 0.6176, 0.9759], ["O", 0.0919, 0.3743, 0.6189], ["O", 0.8473, 0.1372, 0.8981], ["Y", 0.4622, 0.567, 0.8163], ["Y", 0.4454, 0.7053, 0.6119], ["Al", 0.4743, 0.1515, 0.5985], ["O", 0.8944, 0.3383, 0.8033], ["Y", 0.9924, 0.8585, 0.6449], ["O", 0.4896, 0.3101, 0.6157], ["O", 0.3436, 0.4726, 0.7595], ["O", 0.772, 0.7866, 0.4778], ["N", 0.973, 0.2098, 0.5465], ["N", 0.5698, 0.1672, 0.8188], ["N", 0.9744, 0.957, 0.4871], ["O", 0.2051, 0.7768, 0.6436], ["N", 0.5361, 0.1818, 0.9508], ["O", 0.0404, 0.5798, 0.5483], ["Al", 0.9883, 0.9373, 0.8223], ["O", 0.1283, 0.5492, 0.6841], ["O", 0.9887, 0.8694, 0.8757], ["Y", 0.7897, 0.1598, 0.5757], ["O", 0.7681, 0.8027, 0.7285], ["O", 0.7737, 0.7621, 0.9033], ["N", 0.203, 0.2383, 0.7876], ["O", 0.4731, 0.48, 0.4783], ["O", 0.5173, 0.5729, 0.5679], ["Al", 0.845, 0.882, 0.5144], ["Y", 0.7326, 0.1284, 0.6741], ["Y", 0.3405, 0.2797, 0.9114], ["O", 0.5367, 0.7419, 0.7829], ["Y", 0.9117, 0.4333, 0.6486], ["N", 0.7961, 0.4924, 0.9409], ["O", 0.8351, 0.9931, 0.6313], ["O", 0.8261, 0.5062, 0.5779], ["Y", 0.3138, 0.0285, 0.498], ["N", 0.8851, 0.8903, 0.976], ["O", 0.838, 0.5034, 0.7219], ["Al", 0.4601, 0.0528, 0.8412], ["O", 0.6013, 0.6187, 0.876], ["N", 0.0317, 0.7185, 0.9465], ["O", 0.5697, 0.4929, 0.7005], ["Y", 0.1043, 0.6959, 0.8596], ["O", 0.6291, 0.0224, 0.7387], ["N", 0.2309, 0.5733, 0.9596], ["Y", 0.297, 0.9564, 0.6568], ["N", 0.2559, 0.9112, 0.9574], ["Al", 0.2088, 0.7479, 0.9465], ["Y", 0.5253, 0.2773, 0.499], ["Y", 0.023, 0.4815, 0.9368], ["O", 0.9725, 0.6438, 0.6292], ["O", 0.95, 0.2909, 0.962], ["O", 0.3445, 0.0015, 0.8041], ["Y", 0.7052, 0.8692, 0.6006], ["O", 0.8784, 0.0586, 0.7195], ["O", 0.3621, 0.0999, 0.8832], ["O", 0.9838, 0.3141, 0.7117], ["O", 0.2748, 0.7197, 0.895], ["O", 0.0866, 0.9966, 0.7751], ["Al", 0.0474, 0.0947, 0.5131], ["N", 0.2899, 0.8139, 0.4809], ["O", 0.2837, 0.6774, 0.5607], ["Y", 0.0739, 0.1189, 0.7183], ["O", 0.0839, 0.4986, 0.7636], ["N", 0.3846, 0.3795, 0.976], ["O", 0.613, 0.6397, 0.4465], ["Al", 0.1353, 0.8524, 0.7493], ["O", 0.5099, 0.9485, 0.476], ["O", 0.8124, 0.323, 0.4653], ["N", 0.6118, 0.4428, 0.799], ["O", 0.1709, 0.0418, 0.5462], ["O", 0.022, 0.8145, 0.7112], ["Al", 0.8589, 0.3584, 0.7475], ["Y", 0.0431, 0.1312, 0.9116], ["Al", 0.1992, 0.0836, 0.8078], ["O", 0.2449, 0.9708, 0.7208], ["Y", 0.7862, 0.16, 0.8339], ["Al", 0.5576, 0.3296, 0.8416], ["N", 0.1307, 0.1159, 0.4581]]}, "structure_after_r2scan": {"lattice_angstrom": [[10.88, 0.0, 0.0], [0.0, 10.88, 0.0], [0.0, 0.0, 31.437]], "sites_fractional": [["Si", 0.0183, 0.0121, 0.4385], ["Si", 0.2289, 0.2244, 0.4362], ["Si", 0.0199, 0.5255, 0.446], ["Si", 0.2278, 0.7442, 0.4381], ["Si", 0.5408, 0.0282, 0.4331], ["Si", 0.7373, 0.2419, 0.4315], ["Si", 0.5174, 0.5265, 0.432], ["Si", 0.7276, 0.7332, 0.4331], ["Si", 0.1229, 0.3839, 0.3953], ["Si", 0.3718, 0.1174, 0.3905], ["Si", 0.1203, 0.8756, 0.3896], ["Si", 0.3693, 0.6326, 0.3907], ["Si", 0.6226, 0.3793, 0.3877], ["Si", 0.8806, 0.1239, 0.3911], ["Si", 0.6318, 0.8795, 0.3879], ["Si", 0.8778, 0.6193, 0.3936], ["Si", 0.0043, 0.2545, 0.3488], ["Si", 0.2487, 0.9964, 0.3463], ["Si", 0.9952, 0.7473, 0.3481], ["Si", 0.2498, 0.4983, 0.3483], ["Si", 0.4954, 0.2487, 0.3474], ["Si", 0.7569, 0.0031, 0.3461], ["Si", 0.4992, 0.7534, 0.3471], ["Si", 0.7531, 0.5027, 0.3469], ["Si", 0.125, 0.125, 0.3028], ["Si", 0.375, 0.375, 0.3028], ["Si", 0.125, 0.625, 0.3028], ["Si", 0.375, 0.875, 0.3028], ["Si", 0.625, 0.125, 0.3028], ["Si", 0.875, 0.375, 0.3028], ["Si", 0.625, 0.625, 0.3028], ["Si", 0.875, 0.875, 0.3028], ["Si", 0.0, 0.0, 0.2596], ["Si", 0.25, 0.25, 0.2596], ["Si", 0.0, 0.5, 0.2596], ["Si", 0.25, 0.75, 0.2596], ["Si", 0.5, 0.0, 0.2596], ["Si", 0.75, 0.25, 0.2596], ["Si", 0.5, 0.5, 0.2596], ["Si", 0.75, 0.75, 0.2596], ["Si", 0.125, 0.375, 0.2163], ["Si", 0.375, 0.125, 0.2163], ["Si", 0.125, 0.875, 0.2163], ["Si", 0.375, 0.625, 0.2163], ["Si", 0.625, 0.375, 0.2163], ["Si", 0.875, 0.125, 0.2163], ["Si", 0.625, 0.875, 0.2163], ["Si", 0.875, 0.625, 0.2163], ["Si", 0.0, 0.25, 0.173], ["Si", 0.25, 0.0, 0.173], ["Si", 0.0, 0.75, 0.173], ["Si", 0.25, 0.5, 0.173], ["Si", 0.5, 0.25, 0.173], ["Si", 0.75, 0.0, 0.173], ["Si", 0.5, 0.75, 0.173], ["Si", 0.75, 0.5, 0.173], ["Si", 0.125, 0.125, 0.1298], ["Si", 0.375, 0.375, 0.1298], ["Si", 0.125, 0.625, 0.1298], ["Si", 0.375, 0.875, 0.1298], ["Si", 0.625, 0.125, 0.1298], ["Si", 0.875, 0.375, 0.1298], ["Si", 0.625, 0.625, 0.1298], ["Si", 0.875, 0.875, 0.1298], ["Si", 0.0012, 0.9938, 0.088], ["Si", 0.2536, 0.2453, 0.0861], ["Si", 0.0021, 0.4993, 0.0849], ["Si", 0.2532, 0.7468, 0.0859], ["Si", 0.4975, 0.0026, 0.0847], ["Si", 0.7482, 0.2517, 0.0859], ["Si", 0.5085, 0.4951, 0.0859], ["Si", 0.7539, 0.7467, 0.0858], ["Si", 0.1347, 0.3763, 0.043], ["Si", 0.3694, 0.1201, 0.039], ["Si", 0.1222, 0.8707, 0.0443], ["Si", 0.3847, 0.622, 0.0443], ["Si", 0.6285, 0.3688, 0.0381], ["Si", 0.8822, 0.1301, 0.0457], ["Si", 0.6232, 0.8723, 0.0424], ["Si", 0.8758, 0.6229, 0.0399], ["Si", 0.0295, 0.228, 0.0025], ["Si", 0.2153, 0.0057, 0.997], ["Si", 0.9834, 0.7692, 0.9972], ["Si", 0.2846, 0.4795, 0.9997], ["Si", 0.4823, 0.2587, 0.9946], ["Si", 0.7915, 0.9671, 0.0105], ["Si", 0.5256, 0.7242, 0.9982], ["Si", 0.7373, 0.5171, 0.9937], ["N", 0.426, 0.4136, 0.8704], ["Al", 0.7784, 0.9584, 0.7501], ["N", 0.6204, 0.1526, 0.4505], ["Al", 0.9089, 0.8224, 0.9224], ["O", 0.5386, 0.9316, 0.8667], ["O", 0.6805, 0.317, 0.544], ["N", 0.8824, 0.8076, 0.5648], ["Al", 0.5883, 0.3951, 0.7437], ["Y", 0.9123, 0.6773, 0.752], ["Al", 0.3156, 0.3078, 0.7553], ["O", 0.2263, 0.3157, 0.7051], ["Y", 0.7348, 0.2699, 0.9369], ["O", 0.7115, 0.2733, 0.7403], ["Y", 0.1248, 0.1851, 0.6009], ["O", 0.6337, 0.7125, 0.6374], ["Y", 0.7821, 0.4939, 0.8427], ["Al", 0.2349, 0.6749, 0.6876], ["Y", 0.4111, 0.5781, 0.9201], ["Y", 0.4102, 0.8769, 0.7525], ["N", 0.4674, 0.119, 0.5411], ["O", 0.0933, 0.0449, 0.6517], ["Y", 0.1021, 0.3857, 0.8288], ["N", 0.8174, 0.9641, 0.8078], ["O", 0.3372, 0.5782, 0.6543], ["Al", 0.5744, 0.1664, 0.7608], ["Al", 0.106, 0.4204, 0.7155], ["Y", 0.1515, 0.5694, 0.6089], ["O", 0.718, 0.9859, 0.5369], ["Y", 0.4016, 0.3877, 0.6732], ["O", 0.225, 0.5702, 0.8264], ["Y", 0.6838, 0.8067, 0.8377], ["N", 0.4688, 0.2692, 0.7332], ["O", 0.9894, 0.5243, 0.8701], ["N", 0.7734, 0.2913, 0.6339], ["Al", 0.5563, 0.9805, 0.529], ["O", 0.13, 0.3139, 0.8963], ["Y", 0.4474, 0.9711, 0.9314], ["O", 0.4439, 0.8249, 0.6837], ["O", 0.0792, 0.0679, 0.848], ["O", 0.8091, 0.6631, 0.8105], ["O", 0.3248, 0.2429, 0.4761], ["Y", 0.4302, 0.6784, 0.5148], ["Y", 0.6099, 0.6938, 0.7054], ["Al", 0.2195, 0.5836, 0.7714], ["Y", 0.1115, 0.7554, 0.5206], ["O", 0.0523, 0.7892, 0.7988], ["Y", 0.6344, 0.4379, 0.5955], ["Al", 0.9041, 0.6483, 0.5783], ["N", 0.1164, 0.6476, 0.4565], ["Y", 0.8941, 0.3976, 0.5225], ["N", 0.2512, 0.7275, 0.7437], ["O", 0.592, 0.0669, 0.6203], ["O", 0.6934, 0.3239, 0.8721], ["O", 0.4727, 0.7731, 0.9525], ["O", 0.3193, 0.1287, 0.6215], ["Al", 0.6947, 0.6312, 0.9237], ["N", 0.124, 0.1237, 0.9789], ["O", 0.5148, 0.8433, 0.5584], ["N", 0.6222, 0.6163, 0.9773], ["O", 0.0838, 0.3791, 0.6194], ["O", 0.8443, 0.1402, 0.8984], ["Y", 0.4569, 0.5684, 0.8166], ["Y", 0.4369, 0.7108, 0.6132], ["Al", 0.4663, 0.1562, 0.5988], ["O", 0.8885, 0.34, 0.8033], ["Y", 0.9844, 0.863, 0.6464], ["O", 0.4819, 0.314, 0.6156], ["O", 0.338, 0.4747, 0.7599], ["O", 0.7677, 0.788, 0.4782], ["N", 0.9635, 0.2131, 0.5474], ["N", 0.5644, 0.1683, 0.8191], ["N", 0.9686, 0.9598, 0.4877], ["O", 0.1992, 0.7812, 0.6448], ["N", 0.5422, 0.1776, 0.9523], ["O", 0.0324, 0.586, 0.5497], ["Al", 0.9842, 0.9386, 0.8229], ["O", 0.1212, 0.5534, 0.6848], ["O", 0.9818, 0.8706, 0.8762], ["Y", 0.7789, 0.1628, 0.5765], ["O", 0.7637, 0.8052, 0.7286], ["O", 0.7701, 0.7622, 0.9048], ["N", 0.1997, 0.2408, 0.789], ["O", 0.4668, 0.4844, 0.4787], ["O", 0.5075, 0.5771, 0.569], ["Al", 0.8375, 0.8859, 0.5148], ["Y", 0.7241, 0.1319, 0.6746], ["Y", 0.3344, 0.2794, 0.9115], ["O", 0.5328, 0.7424, 0.7825], ["Y", 0.903, 0.4379, 0.6495], ["N", 0.7942, 0.4916, 0.9416], ["O", 0.8264, 0.9959, 0.6321], ["O", 0.8175, 0.5124, 0.58], ["Y", 0.3068, 0.0326, 0.4989], ["N", 0.8827, 0.887, 0.9775], ["O", 0.8306, 0.5075, 0.7227], ["Al", 0.4562, 0.0526, 0.8419], ["O", 0.6011, 0.6167, 0.8765], ["N", 0.0309, 0.719, 0.9465], ["O", 0.563, 0.4942, 0.7], ["Y", 0.1006, 0.6974, 0.8605], ["O", 0.6229, 0.0247, 0.7391], ["N", 0.2282, 0.57, 0.9599], ["Y", 0.2903, 0.9615, 0.6577], ["N", 0.2587, 0.9076, 0.9581], ["Al", 0.2081, 0.7459, 0.9472], ["Y", 0.5216, 0.2817, 0.4992], ["Y", 0.0209, 0.4807, 0.9372], ["O", 0.9645, 0.6497, 0.6305], ["O", 0.9503, 0.2901, 0.9625], ["O", 0.3398, 0.0022, 0.8049], ["Y", 0.6974, 0.8728, 0.6011], ["O", 0.8719, 0.0616, 0.7197], ["O", 0.3609, 0.1, 0.8845], ["O", 0.977, 0.3181, 0.7122], ["O", 0.2729, 0.7172, 0.8954], ["O", 0.0808, 0.0001, 0.7757], ["Al", 0.0394, 0.0985, 0.514], ["N", 0.2806, 0.8184, 0.4822], ["O", 0.2748, 0.6822, 0.562], ["Y", 0.0659, 0.1212, 0.7189], ["O", 0.0786, 0.5013, 0.7642], ["N", 0.3849, 0.3765, 0.9758], ["O", 0.6135, 0.6382, 0.4458], ["Al", 0.1318, 0.8559, 0.75], ["O", 0.502, 0.9506, 0.4764], ["O", 0.8012, 0.3246, 0.4673], ["N", 0.6055, 0.4436, 0.799], ["O", 0.1636, 0.0474, 0.5469], ["O", 0.0177, 0.8187, 0.7122], ["Al", 0.852, 0.3613, 0.7477], ["Y", 0.0398, 0.1322, 0.9117], ["Al", 0.1951, 0.0853, 0.8083], ["O", 0.2399, 0.9731, 0.7218], ["Y", 0.7808, 0.1613, 0.8341], ["Al", 0.5526, 0.3305, 0.8416], ["N", 0.1244, 0.1201, 0.4584]]}, "definitions": "The barrier for holes is the channel's valence edge less the insulator's, and that for electrons is the insulator's conduction edge less the channel's. By our own rule, the glass's valence edge passes over one filled level for every 20 anions, which in oxides usually puts it 0.2 to 0.7 eV under the highest, and with nitrogen can put it further. Its conduction edge passes over up to as many empty levels that are spread over fewer than ten atoms.", "run_times": ["r²SCAN and HSE06 on the channel's crystal in our DFT code (8 atoms): 26 s on 16 vCPUs (Intel Xeon).", "melt, quench and vibrations of the glass with PET-MAD, 6 runs (115 atoms): 888 to 2,512 s each on 4 vCPUs (AMD EPYC, Intel Xeon).", "r²SCAN relaxation of the glass in our DFT code, 6 runs (115 atoms): 103 to 400 s each on 16 vCPUs (AMD EPYC, Intel Xeon).", "levels of the glass in our DFT code, once with HSE06 and twice with dielectric-dependent PBE0, 6 runs (115 atoms): 204 to 385 s each on 16 vCPUs (AMD EPYC, Intel Xeon).", "melt and quench of the insulator on the channel with PET-MAD, 10 runs (224 atoms): 1,008 to 1,258 s each on 16 vCPUs (AMD EPYC).", "r²SCAN relaxation of the stack in our DFT code, 10 runs (224 atoms): 82 to 234 s each on 16 vCPUs (AMD EPYC, Intel Xeon)."]}